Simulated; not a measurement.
{"formula": "MgAg2ZnIn", "space_group": "P3m1", "property": "electric field gradients and quadrupole couplings", "method": {"name": "r²SCAN", "program": "dft", "known_error": "In our tests on 74 crystals, 83 quadrupole couplings of various elements lay typically 10% from the measured ones, and within 25% four times in five, though small ones can be far off."}, "notes": ["The gradients are for atoms at rest. Vzz is the tensor's principal value of largest size. A coupling is the size of eQVzz/h, for the isotope's tabulated quadrupole moment Q (Stone, IAEA, INDC(NDS)-0833, 2021). A site's number counts its element's sites in the structure's order.", "Spin–orbit coupling is left out, which can move the gradients at and beside In. In our tests it moved some heavy elements' by next to nothing, and Bi's in Bi₂Se₃ by over half."], "caution": "Some of these results are doubtful; see the notes after them.", "structure": {"cell": {"a": 4.565, "c": 5.433}, "sites": [["Mg", "1a", 0, 0, 0], ["Ag", "1b", "1/3", "2/3", 0.1824], ["Ag", "1c", "2/3", "1/3", 0.9035], ["Zn", "1b", "1/3", "2/3", 0.6823], ["In", "1c", "2/3", "1/3", 0.4124]], "relaxed_in": "r²SCAN", "starting_structure": "a calculated one from the Alexandria database"}, "values": {"sites": {"Mg": {"Vzz_1e21_V_per_m2": 2.56, "asymmetry": 0.0, "isotope": "25Mg", "quadrupole_coupling_size_MHz": 12.3, "highest_NQR_line_MHz": 3.7}, "Ag1": {"Vzz_1e21_V_per_m2": -5.11, "asymmetry": 0.0}, "Ag2": {"Vzz_1e21_V_per_m2": -3.97, "asymmetry": 0.0}, "Zn": {"Vzz_1e21_V_per_m2": -4.86, "asymmetry": 0.0, "isotope": "67Zn", "quadrupole_coupling_size_MHz": 14.3, "highest_NQR_line_MHz": 4.3}, "In": {"Vzz_1e21_V_per_m2": -13.2, "asymmetry": 0.0, "Vzz_axis": "along c (towards a neighbouring Ag)", "isotope": "115In", "quadrupole_coupling_size_MHz": 246, "highest_NQR_line_MHz": 41.0}}}, "ground_state": {"method": "r²SCAN", "program": "dft", "energy_above_hull_meV_per_atom": 46, "magnetic_order": "none"}, "notes_on_the_results": {"notes": ["By Löwdin's projections, In's p orbital along the axis of Vzz holds 1.12 electrons, and the two across it 0.94 each on average. These counts move charge from anions to cations, so they compare only between sites with like neighbours, and to about 0.03 electron. In our tests an imbalance of under 0.2 electron followed the gradient poorly.", "At Mg, Ag1, Ag2 and Zn, a coarser mesh of k-points may change the gradient by up to a quarter, or by 0.04 × 10²¹ V/m² where it is small."]}, "run_times": {"this_property": ["r²SCAN single point with electric field gradients (5 atoms, 3,888 k-points): 15 s on 16 vCPUs (AMD EPYC).", "r²SCAN single point with electric field gradients (5 atoms, 2,304 k-points): 31 s on 4 vCPUs (AMD EPYC).", "r²SCAN single point (5 atoms, 972 k-points): 25 s on 4 vCPUs (AMD EPYC).", "Together these used 7.7 vCPU-minutes."]}}